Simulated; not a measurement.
{"formula": "BN", "space_group": "P6_3mc", "property": "point defect", "of": {"defect": "O on N's site"}, "method": {"name": "r²SCAN supercell at one k-point, searched from several starting structures in PBEsol, relaxed in VASP, given its energies by single points in our DFT code, corrected for its size, and set against HSE06's band edges", "program": "VASP 6.6.1 for the supercells' structures, with our DFT code for their energies, our DFT code for the band edges and the permittivity, and pydefect 0.10.1 for the correction", "known_error": "Twenty donors' levels were 0.15 eV from measured ones on average, but the seven deeper than 0.1 eV were 0.4 off and the worst 1.4; formation energies were 0.5 eV off for Schottky and Frenkel pairs, nearly all in halides, and a like calculation of neutral oxygen vacancies was 0.8 eV off. All those tests but the oxygen vacancies' had VASP's energies for the supercells, and not our DFT code's. The cells weren't relaxed again in our DFT code, which would usually change the energies only slightly. A capture's relaxation and emission peak are more sensitive to that."}, "notes": ["Charges from +1 to −1 were calculated, in a supercell of 128 atoms whose images lie 9.8 Å apart. There, at one mean-value k-point, away from Γ, VASP relaxed twelve defect structures with PBEsol, and then, with r²SCAN, the best at each charge that the defect held. A relaxation stops, often at its first step in the second functional, once it is predicted to gain under 4 meV more in the first or 8 meV in the second, and that gain is counted. One that runs out of steps may have up to 50 meV left. The size correction (after Kumagai and Oba) uses a static permittivity of 6.7 to 7.2 by axis.", "The remaining notes are on the crystal's structure and ground state.", "The gap in r²SCAN is typically 20 to 30% too narrow, by our tests."], "caution": "Some of these results are doubtful; see the notes after them.", "structure": {"cell": {"a": 2.544, "c": 4.208}, "sites": [["B", "2b", "1/3", "2/3", 0], ["N", "2b", "1/3", "2/3", 0.3746]], "relaxed_in": "r²SCAN", "starting_structure": "a calculated one from the Materials Project"}, "values": {"host_band_gap_eV": 6.53, "stable_charges": [1, -1], "transition_levels": [{"charges": "+1/-1", "above_valence_band_eV": 5.26, "below_conduction_band_eV": 1.27}], "formation_energy_with_fermi_level_at_valence_band_top_eV": {"+1": -1.26, "0": 4.25, "-1": 9.27}, "formation_energy_with_fermi_level_in_mid_gap_eV": 2.01, "growth_for_these_energies": {"favours_the_defect": "most", "chemical_potentials_from_elements_at_0_K_eV": {"O": -4.11, "N": -2.41}, "in_equilibrium_with": ["solid B₆O from the Materials Project", "solid B₂O₃ from the Materials Project"]}}, "ground_state": {"method": "r²SCAN", "program": "our DFT code", "energy_above_hull_meV_per_atom": 78, "magnetic_order": "none"}, "notes_on_the_results": {"notes": ["Aligned by the mean electrostatic potential, HSE06's valence-band top lies 0.69 eV below r²SCAN's, and its conduction-band bottom 0.12 eV above r²SCAN's, whose gap is 5.72 eV with the supercell's settings. Unless it is said below, a deep level stays put while those edges move, so its depth changes by that edge's shift.", "The formation energies and levels are from single points in our DFT code with r²SCAN, at the same k-point, on the structures that VASP relaxed: the perfect cell's and the defect's at charges of +1, 0 and −1. The elements' energies are our DFT code's too, as the chemical potentials are. The structures, the spins, the orbitals that decide which states count and the relaxation that follows a capture are VASP's. So are r²SCAN's own gap and band edges above.", "The level (+1/−1) takes more than one electron at once (negative U), and there the charge 0 lies 0.25 eV higher.", "At a charge of +1, it has 4 B at 1.63 to 1.66 Å, where N had 4 B at 1.56 Å. At a charge of −1, it has 3 B at 1.54 Å, where N had 4 B at 1.56 Å (of which 1 B is now 2.34 Å away).", "N₂ and O₂ are taken as no richer than at 1000 K and 1 bar, and all else is at 0 K. With the Fermi level less than 1.26 eV above the valence-band top its energy is below zero, so it would form until it had pushed the Fermi level back.", "Only the nearest neighbours are listed, so longer bonds may be left out. HSE06 often makes so wide a gap too narrow, by a few tenths of an eV or, in the widest, by over 2 eV, so levels may lie further from one edge or both than is given, and one just inside the true gap may be missed. The edges' error also passes into the formation energies of charged states, and of those with a shallow or localised carrier.", "At one or more charges, the potentials at the distant atoms, on which the correction for the supercell's size is aligned, disagree among themselves. So that correction is unusually uncertain there, and the values that it's likeliest to spoil aren't given.", "The remaining notes are on the crystal's structure and ground state.", "The crystal lies 78 meV per atom above another structure of this formula, a measured one (COD 9008997) in space group P6_3/mmc, whose strongest bonds, judged by their lengths, form layers."]}, "run_times": {"this_property": ["Our DFT code, r²SCAN single point (4 atoms, 486 k-points): 4 s on 4 vCPUs (AMD EPYC).", "Our DFT code, HSE06 single point with band energies, 2 runs (4 atoms, 320 k-points, bands at 1 k-point): 5 to 6 s each on 16 vCPUs (AMD EPYC).", "Our DFT code, r²SCAN single point with band energies (4 atoms, 1,008 k-points, bands at 4 k-points): 5 s on 4 vCPUs (AMD EPYC).", "Our DFT code, r²SCAN DFPT Γ-point phonons, permittivity and Born charges with their ground state (4 atoms, 486 k-points, further k-points of its own for the field's response): 9 s on 4 vCPUs (AMD EPYC).", "pydefect, finite-size charge corrections, 12 runs: 2 to 3 s each on 4 vCPUs (AMD EPYC), summing to 25 s.", "Our DFT code, r²SCAN single point, 4 runs (128 atoms, 1 k-point): from 15 s to 41 s (spin-polarised) on 4 vCPUs (Intel Xeon), summing to 93 s.", "Its runs, timed or not, include those on the perfect crystal, and any on an element, but not those behind its hull of competing phases."]}}